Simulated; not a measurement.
{"formula": "ZrNbFe2", "space_group": "Fm-3m", "property": "magnetic ground state among collinear orders", "method": {"name": "r²SCAN", "program": "dft", "known_error": "On metals of V to Ni other than oxides and halides in our tests, it told rightly whether a magnet has a net moment or is an antiferromagnet in 82 of 96, made strong magnets' net moments 14% too large on average, and gave moments to 13 of 22 that have no magnetic order. Its competing phases and elements may have used any of our builds. Put on one zero, their energies agreed within 0.13 meV per atom in nine of ten, but about one magnetic run in fifty ended in another state."}, "notes": ["The moments are spins alone, and a site's is that within a sphere whose radius is about 0.4 of its atom's shortest bond.", "r²SCAN puts the magnetic metals Cr, Fe and Co too low in energy beside many of their compounds, so one that has been made can seem unstable, most of all where that element is among its competing phases.", "Plain r²SCAN's moments in the antiferromagnetic metals that we tested were about right where the measured ones are large, but 1 to 2 μB too high where those are about 2 μB or less. Plain r²SCAN also gives moments, small or large, to many metals that have no magnetic order."], "caution": "Some of these results are doubtful; see the notes after them.", "structure": {"cell": {"a": 6.26}, "sites": [["Zr", "4a", 0, 0, 0], ["Nb", "4b", 0.5, 0.5, 0.5], ["Fe", "8c", 0.25, 0.25, 0.25]], "relaxed_in": "r²SCAN", "starting_structure": "a calculated one from the Alexandria database"}, "values": {"magnetic_order": "antiferromagnetic", "kind_of_order_is_decided_in_this_method": true, "net_moment_μB_per_formula_unit": 0.0, "site_moments_μB": {"Fe": [1.73, -1.73]}, "list_of_orders": [{"order": "the ground state's order (spins opposed in 1/3 of the Fe–Fe pairs at 3.15 Å)", "energy_meV_per_magnetic_atom": -9.4}, {"order": "Fe opposed to Nb (spins opposed in all of the Fe–Nb pairs at 2.72 Å and none of the Fe–Fe pairs at 3.15 Å) (0.7 μB on Nb)", "energy_meV_per_magnetic_atom": 0}, {"order": "spins opposed in 2/3 of the Fe–Fe pairs at 3.15 Å", "energy_meV_per_magnetic_atom": 91}]}, "ground_state": {"method": "r²SCAN", "program": "dft", "energy_above_hull_meV_per_atom": 176}, "notes_on_the_results": {"notes": ["By their coarse meshes of k-points, the list's energies can be several meV off.", "Spins are opposed in 1/3 of the Fe–Fe pairs at 3.13 Å and in 2/3 at 4.43 Å. The spins form alternating (100) layers, 3.1 Å apart.", "This is the lowest state found from 15 collinear starts. The list's distances and energies, per Fe, are from rougher runs with fewer k-points, on the structure relaxed from parallel spins. With the two compared states relaxed and with the full k-points, this state lies 17.7 meV per Fe below the state that parallel spins led to. Some spins of a parallel start turned over by themselves, so there is no relaxed parallel state to compare with. The list leaves out further states, from +107 up.", "In its magnetic order, a distortion strains the crystal by up to 1.6%, which is averaged out in the structure that is given."]}}